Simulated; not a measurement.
{"step": "cyclo[C(CH)CHCHCHCH]* → cyclo[C(C)CHCHCHCH]* + H*", "face": "HfSi(210)", "about": "Part of a network of reactions for the thermal atomic layer deposition of HfSi on itself. The slab was cut from the crystal at rev-vdW-DF2's lattice (a = 6.878, b = 3.778, c = 5.234 Å), and is 6.0 Å thick, with its lowest 42% of atoms held and Si outermost. In rev-vdW-DF2 it had the lowest surface energy of 39 endings of 9 low-index faces that aren't polar, each in its smallest cell, at chemical potentials midway between those of the film's equilibria with its two neighbouring solids. In rev-vdW-DF2's tests of this slab with Cl, CO and an adatom, a finer k-mesh than the energies' moved an energy of adsorption by up to 0.004 eV (0.2%), a wider cell (where the site was the same) by 0.009 eV (0.5%), and more held layers by 0.07 eV (4.1%), where the percentages are of those energies' mean size.", "method": "Plane-wave PAW DFT in our DFT code. rev-vdW-DF2 made the structures and vibrations, from starts that learned potentials proposed, and r²SCAN+rVV10, optB88-vdW and RPBE are single points on those structures. optB88-vdW is close kin to rev-vdW-DF2, so their agreement shows little, and RPBE has no dispersion, so it binds large fragments too weakly. A star marks what is adsorbed. Each fragment is alone in its cell on a clean face, where a film that grows is crowded and rough. Energies are electronic, with no zero-point energy unless they say so. The slab is Hf24Si24, with its lowest 20 atoms held, in a cell of 1.07 nm² by 22.5 Å, with a dipole correction. Its k-mesh is 2×2 shifted for structures and 3×3 for energies, which are extrapolated from a Gaussian smearing of 0.2 eV. Each energy had a search for lower electronic states. rev-vdW-DF2's also tested for a magnet, and the other methods have spin only where it found one. Wavenumbers are with the slab held still, so by the reduced mass the stretch of a bond to one of its atoms is too low, by up to about half where that atom is much the lighter. Reactants and products are each at their lowest found, and apart, from runs that aren't among those timed here. Atoms count as bonded within 1.22 times the sum of their covalent radii plus 0.1 Å, and hollows of different stacking aren't told apart.", "search": "The learned potential PET-MAD began 18 scans and 40 guesses with the bonds half made, and refined the lowest, which it also tried at 24 other places. Another learned potential climbed from 32 copies of the lowest tops. DFT tried 3 of the lowest paths, and a lower one may exist. Moves between sites and conformers are taken to be faster than the step. One calculator jumped between all these structures, which is the likely cause of any warning on its trajectory's energy.", "known_errors": ["Against 15 barriers of small molecules on Ru, Rh, Ir and NiAl, derived from measurements (three are those of functionals that match molecular beams, one of them RPBE), the mean absolute error was 0.41 eV (46% of the mean size) in rev-vdW-DF2, 0.50 (55%) in r²SCAN+rVV10, 0.35 (39%) in optB88-vdW and 0.16 (18%) in RPBE. On average rev-vdW-DF2 put the 7 from the gas 0.56 eV (77%) too low, the 5 splittings on the surface 0.29 eV (31%) too low and the 3 recombinations 0.28 eV (22%) too high. In rev-vdW-DF2, 29 differences between them of over 0.2 eV (0.87 on average) were 58% off, and 86% had the right sign. So rev-vdW-DF2 missed our pass mark (0.2 eV and 25%, with differences under 50% off and 85% right in sign). RPBE met it. Trends between faces are barely tested. No measured case had a halogen, a precursor or a large ligand, or was on Mo or a silicide.", "A random 162 steps were searched again on PET-MAD alone, about three times as hard and from another seed. In rev-vdW-DF2 its top was over 0.1 eV lower (about 14% of a typical barrier) in 24, and that much higher in 11. Only 10 of the lower ones were converged saddles that lead to the products, and those were at most 0.5 eV lower.", "As a test of the program alone, VASP made r²SCAN+rVV10 single points on the same structures for 1099 steps of smaller fragments without spin. Its barriers differed from our DFT code's by a mean 0.004 eV (0.6% of their mean size), and by at most 0.03."], "outcome": "The top is a saddle that was converged on DFT's forces, with a negative curvature along its mode. DFT relaxations from its two sides gave the structures before and after it. Those could stop at 0.05 eV/Å, so either may be a shelf and no true minimum.", "top_above_the_reactants_eV": {"rev-vdW-DF2": 0.8, "r²SCAN+rVV10": 0.87, "optB88-vdW": 0.83, "RPBE": 0.86, "range": "0.07 eV, 8% of their mean size (0.07 eV without RPBE)"}, "reaction_energy_eV": {"rev-vdW-DF2": 0.24, "r²SCAN+rVV10": 0.26, "optB88-vdW": 0.23, "RPBE": 0.3, "range": "0.07 eV, 27% of their mean size (0.03 eV without RPBE)", "signs": "agree"}, "rates": {"about": "By transition-state theory, at kT/h over the highest in free energy of the top and the two sides, with no tunnelling, diffusion or count of equivalent paths. Where two fragments meet, a constant is per site, and is to be multiplied by both coverages. The adsorbate's atoms vibrate harmonically on a rigid slab, with imaginary modes and those under 50 cm⁻¹ raised to that, which understates the entropy of what is loosely bound.", "°C": [200, 300, 400], "forward": {"rev-vdW-DF2_zero_point_change_to_the_top_eV": -0.14, "rev-vdW-DF2_prefactor_over_the_top_at_300_°C_per_s": "7.5e+12", "log10_rate_constant_per_s": {"rev-vdW-DF2": [5.8, 7.0, 8.0], "r²SCAN+rVV10": [5.0, 6.4, 7.4], "optB88-vdW": [5.5, 6.8, 7.8], "RPBE": [5.2, 6.6, 7.6], "range": [0.8, 0.6, 0.6], "range_without_RPBE": [0.8, 0.6, 0.6]}}, "backward": {"rev-vdW-DF2_zero_point_change_to_the_top_eV": -0.04, "rev-vdW-DF2_prefactor_over_the_top_at_300_°C_per_s": "9.0e+12", "log10_rate_constant_per_s": {"rev-vdW-DF2": [7.3, 8.3, 9.1], "r²SCAN+rVV10": [6.8, 7.9, 8.7], "optB88-vdW": [7.0, 8.1, 8.8], "RPBE": [7.4, 8.4, 9.1], "range": [0.6, 0.5, 0.4], "range_without_RPBE": [0.5, 0.4, 0.4]}}}, "in_rev-vdW-DF2": {"apart": {"cyclo[C(CH)CHCHCHCH]*": "C to 2 Hf and 1 Si; H to 1 Hf; C to 1 Hf (×5)", "cyclo[C(C)CHCHCHCH]*": "C to 2 Hf and 1 Si; C to 1 Hf (×5)", "H*": "H to 2 Hf"}, "along_the_path": {"before": {"eV_against_the_top_on_the_structures_mesh": -0.8, "parting_C1–H2_Å": 1.13, "bonded": "C to 2 Hf and 1 Si; H to 1 Hf; C to 1 Hf (×5)"}, "top": {"eV_against_the_top_on_the_structures_mesh": 0.0, "parting_C1–H2_Å": 1.67, "bonded": "C to 2 Hf and 1 Si; H to 1 Hf; C to 1 Hf (×5)"}, "after": {"eV_against_the_top_on_the_structures_mesh": -0.54, "parting_C1–H2_Å": 2.45, "bonded": "C to 2 Hf and 1 Si; H to 2 Hf; C to 1 Hf (×5)"}}, "at_the_top": {"bonds_to_the_slab_Å": {"C1–Si(s)": [1.88], "C1–Hf(s)": [2.19, 2.51], "H2–Hf(s)": [1.96], "C3–Hf(s)": [2.33], "C4–Hf(s)": [2.47], "C6–Hf(s)": [2.62], "C8–Hf(s)": [2.65], "C10–Hf(s)": [2.5]}, "own_bonds_Å": {"C1–C3": 1.44, "C3–C4": 1.46, "C4–C6": 1.41, "C6–C8": 1.43, "C3–C10": 1.45, "C8–C10": 1.4}, "bader_charge_e": -1.84, "bader_charges_e": {"C1": -1.18, "C3": -0.12, "C4": -0.17, "C6": -0.12, "C8": -0.11, "C10": -0.15}, "work_function_eV": {"clean": 4.4, "with_it": 4.09}, "d_band_centre_of_the_bonded_atoms_when_clean_eV": 1.42, "largest_move_of_a_slab_atom_Å": 0.49, "wavenumbers_cm-1": "1128i 96 161 199 209 312 367 453 560 587 636 679 756 777 801 822 844 890 925 1036 1042 1055 1174 1273 1283 1354 1398 1418 1428 3121 3127 3140 3145", "structure_Å": "C1 0.00 0.00 0.88; H2 1.59 -0.50 0.81; C3 -0.99 -0.02 1.92; C4 -1.80 1.16 2.21; H5 -1.43 2.18 2.23; C6 -3.11 0.74 2.48; H7 -3.96 1.38 2.69; C8 -3.14 -0.69 2.45; H9 -4.02 -1.30 2.63; C10 -1.86 -1.16 2.14; H11 -1.56 -2.20 2.02; Hf(s) 0.71 -1.22 -0.79; Hf(s) -2.36 0.11 0.04; Si(s) 0.10 1.64 -0.03"}}, "run_times": ["a search for a fragment's poses with the learned potential PET-MAD (59 atoms): 686 s on 16 vCPUs (Intel Xeon).", "a search for a step's saddles with the learned potential PET-MAD (59 atoms): 359 s on 16 vCPUs (AMD EPYC).", "rev-vdW-DF2 search for a saddle and its ends in our DFT code, with the learned potential PET-MAD choosing the steps, 2 runs (59 atoms): 410 to 499 s each on 16 vCPUs (AMD EPYC, Intel Xeon).", "rev-vdW-DF2 relaxation of a slab in our DFT code (48 atoms): 69 s on 16 vCPUs (Intel Xeon).", "rev-vdW-DF2 single point on a slab in our DFT code, with a search for lower electronic states, 3 runs (48 to 59 atoms): 25 to 292 s each on 16 vCPUs (Intel Xeon).", "r²SCAN+rVV10 single point on a slab in our DFT code, with a search for lower electronic states, 2 runs (48 to 59 atoms): 90 to 294 s each on 16 vCPUs (AMD EPYC, Intel Xeon).", "optB88-vdW single point on a slab in our DFT code, with a search for lower electronic states, 2 runs (48 to 59 atoms): 49 to 50 s each on 16 vCPUs (AMD EPYC).", "RPBE single point on a slab in our DFT code, with a search for lower electronic states, 2 runs (48 to 59 atoms): 24 to 29 s each on 16 vCPUs (AMD EPYC).", "searches for saddles and their ends with a learned potential, and not DFT (59 atoms): 31 s on one shared H100.", "rev-vdW-DF2 force constants of an adsorbate by finite differences in our DFT code, 2 runs (59 atoms): 543 to 1,018 s each on 16 vCPUs (AMD EPYC, Intel Xeon)."]}